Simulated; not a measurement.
{"property": "how strain changes a hop's barrier", "host": "rutile SnO2", "formula": "SnO2", "defect": "an interstitial Ag", "symbol": "Ag_i", "method": "Plane-wave PAW DFT, in a supercell of 120 sites with one k-point away from Γ, Gaussian smearing of 0.01 eV and no symmetry, at 0 K and without vibrations, dispersion or spin–orbit coupling. The starts are the lowest form and the highest saddle of the lowest path for long-range travel that a search with elastic bands had found in r²SCAN, without strain and with an older build. r²SCAN relaxed the atoms to 0.005 eV/Å without strain, and to 0.01 at each strain of the series. The saddle, to twice those forces, came from a minimum-mode search that tested its curvature and order once but not its ends, and was mostly followed by relaxations across that mode and our own Newton steps along it. HSE06 and PBEsol each moved the atoms again, without strain. Each method has its own lattice and elastic constants, and its cutoff's middle is 570 eV in r²SCAN, 510 eV in HSE06 and 510 eV in PBEsol. Each relaxed cell was searched for lower electronic states. A strained one starts from the unstrained structure and magnetic order, so another form may come lower under strain. Dipoles come from the stress less the perfect supercell's, averaged over the defect's own symmetry. Charged formation energies have Kumagai and Oba's correction, with r²SCAN's static permittivity and its slope in the strain. Their dipoles take the band edge's own slope, in place of the program's estimated offset. A barrier is a plain difference of energies.", "known_error": "This kind missed its check against measurements. The main methods missed five measured migration volumes, all small, by 93% of their mean size on average. Only one was in a host with a gap, germanium, where r²SCAN has the right sign but over twice the size. No saddle's anisotropy was checked. A migration volume can depend on the supercell's size, mostly in oxides and Ge. In r²SCAN a larger supercell changed 13 of 77 migration volumes by over 10% and 0.5 Å³, with a median of 19% among those. Ten of them were among the 32 in oxides, and two among the five in Ge.", "definitions": "Strain and stress are positive in tension. The conventional cell's a lies along x and its b in the plane of x and y, and tensors are listed as xx, yy, zz, yz, xz and xy. The elastic dipole is minus the formation energy's slope in the strain, with the atoms' chemical potentials fixed. The relaxation volume is that energy's slope in the pressure, where 1 Å³ is 6.24 meV/GPa. It's the crystal's change of volume at a fixed number of sites. An atom's listed neighbours are only its nearest, and may leave out bonds that are over about a tenth longer. A charged defect's values depend on where its electrons go, and have the Fermi level tied to the valence band's top unless they name the conduction band. Where a strain splits either edge, dipoles and slopes take its mean. The barrier is the saddle's energy over the lowest form's, which needn't lie beside it, and leaves out the defect's formation. The migration dipole is the saddle's less the mean over the lowest form's orientations, and a positive migration volume means that pressure raises the barrier. Under biaxial strain the crystal is a film on the named plane with a free face, and under uniaxial stress a bar along the named direction with free sides, both by linear elasticity. Slopes are for the printed orientation under each equivalent plane or direction. The series takes at each sign the one that lowers the energy most, as if the defect could turn, and does so for the form and the saddle separately, so it gives the easiest copy of this hop, which needn't be enough for long-range travel. The barrier's slopes hold only while a strain splits the lowest form's orientations by less than kT.", "notes": ["This charge needn't be the stable one at a given Fermi level.", "Without strain, one such path runs only along one line, or any equivalent one, and the search found none as low that spreads further."], "host_crystal": {"space_group": "P4_2/mnm", "a_b_c_Å": {"r²SCAN": [4.76, 4.76, 3.201], "HSE06": [4.755, 4.755, 3.188], "PBEsol": [4.769, 4.769, 3.212]}, "volume_per_atom_Å3": {"r²SCAN": 12.08, "HSE06": 12.01, "PBEsol": 12.18}, "bulk_modulus_GPa": {"r²SCAN": 203, "HSE06": 206, "PBEsol": 187}, "elastic_constants_in_r²SCAN_GPa": {"C11": 255, "C12": 174, "C13": 152, "C33": 437, "C44": 100, "C66": 205}, "band_gap_eV": {"r²SCAN": 1.78, "HSE06": 2.94, "PBEsol": 0.92}, "gap_under_pressure_meV_per_GPa": {"r²SCAN": 53.5, "HSE06": 55.0, "PBEsol": 53.6}}, "lowest_form": {"charge": 1, "net_spin_μB": 0, "structure_in_r²SCAN": {"point_group_within_0.1_Å": "-4", "in_words": "One Ag lies between the sites, with 4 O at 2.19 Å and 4 Sn at 2.70 Å. The host's other largest moves are O by 0.31 Å, O by 0.31 Å, O by 0.31 Å and O by 0.31 Å.", "nearest_atoms_Å": ["Ag 0.00 0.00 0.00", "O -1.13 -1.68 -0.83", "O 1.68 -1.13 0.83", "O -1.68 1.13 0.83", "O 1.13 1.68 -0.83", "Sn -0.02 2.57 0.82", "Sn -2.57 -0.02 -0.82", "Sn 0.02 -2.57 0.83", "Sn 2.57 0.02 -0.82"]}, "Bader_charges_and_volumes_in_r²SCAN": "Ag +0.49 e and 14.0 Å³; the perfect host's O -1.31 e and 13.2 Å³; the perfect host's Sn +2.63 e and 9.9 Å³", "elastic_dipole_eV": {"r²SCAN": [17.6, 17.6, 12.8, 0.0, 0.0, 0.0], "HSE06": [18.1, 18.1, 12.4, 0.0, 0.0, 0.0], "PBEsol": [15.7, 15.7, 12.1, 0.0, 0.0, 0.0]}, "relaxation_volume_Å3": {"r²SCAN": 13.2, "HSE06": 13.4, "PBEsol": 13.0}, "relaxation_volume_with_the_Fermi_level_at_the_conduction_band_Å3": {"r²SCAN": 21.8, "HSE06": 22.2, "PBEsol": 21.6}}, "saddle": {"charge": 1, "net_spin_μB": 0, "structure_in_r²SCAN": {"point_group_within_0.1_Å": "2/m", "in_words": "One Ag lies between the sites, with 2 O at 2.10 Å, 4 O at 2.43 Å, 2 Sn at 2.63 Å and 4 Sn at 2.97 Å. The host's other largest moves are O by 0.38 Å and O by 0.38 Å.", "nearest_atoms_Å": ["Ag 0.00 0.00 0.00", "O 1.75 -1.16 0.00", "O -1.75 1.16 0.00", "O -1.00 -1.55 -1.58", "O 1.00 1.55 1.58", "O 1.00 1.55 -1.58", "O -1.00 -1.55 1.58", "Sn -0.01 2.63 0.00", "Sn 0.01 -2.63 0.00", "Sn -2.49 -0.02 -1.62", "Sn 2.49 0.02 1.62", "Sn -2.49 -0.02 1.62", "Sn 2.49 0.02 -1.62"]}, "Bader_charges_and_volumes_in_r²SCAN": "Ag +0.52 e and 13.9 Å³", "elastic_dipole_eV": {"r²SCAN": [19.8, 18.8, 13.7, 0.0, 0.0, 1.8], "HSE06": [20.4, 19.1, 13.1, 0.0, 0.0, 1.8], "PBEsol": [18.0, 17.4, 13.5, 0.0, 0.0, 2.4]}, "relaxation_volume_Å3": {"r²SCAN": 14.5, "HSE06": 14.5, "PBEsol": 14.6}, "relaxation_volume_with_the_Fermi_level_at_the_conduction_band_Å3": {"r²SCAN": 23.0, "HSE06": 23.3, "PBEsol": 23.2}}, "hop": {"largest_moves_between_its_ends": "Ag by (0.0, 0.0, 1.6) Å", "barrier_eV": {"r²SCAN": 0.12, "HSE06": 0.13, "PBEsol": 0.09}, "migration_dipole_eV": {"r²SCAN": [2.3, 1.2, 0.9, 0.0, 0.0, 1.8], "HSE06": [2.3, 0.9, 0.7, 0.0, 0.0, 1.8], "PBEsol": [2.3, 1.7, 1.4, 0.0, 0.0, 2.4]}, "migration_volume_Å3": {"r²SCAN": 1.3, "HSE06": 1.1, "PBEsol": 1.6}, "slopes_of_the_barrier": {"meV_per_%_of_biaxial_strain": {"(0 0 1)": {"r²SCAN": -29, "HSE06": -28, "PBEsol": -29}}, "meV_per_%_of_strain_under_uniaxial_stress": {"[1 0 0]": {"r²SCAN": -14, "HSE06": -17, "PBEsol": -11}, "[0 1 0]": {"r²SCAN": 3, "HSE06": 5, "PBEsol": -1}}}, "classical_rates_with_an_assumed_prefactor_of_1e13_per_s": {"at_400_°C": "A method's barrier is under 3 kT, so such a rate doesn't apply."}}, "agreement_of_the_methods": "Each of the defect's volumes and slopes has 3 methods. Of the 7 that aren't close to zero, they agree on every sign, and their range is a median 3% of the largest size.", "series_in_r²SCAN": {"hydrostatic_pressure": {"volume_change_%": [-1.5, 0.0, 1.5], "pressure_GPa": [3.18, 0.0, -2.92], "lowest_form": {"mean_distance_from_Ag_to_its_4_nearest_O_Å": [2.186, 2.19, 2.195]}, "saddle": {"mean_distance_from_Ag_to_its_2_nearest_O_Å": [2.102, 2.101, 2.101]}, "barrier_eV": [0.139, 0.115, 0.091]}, "biaxial_strain_on_(0 0 1)": {"strain_%": [-2.0, -1.0, 0.0, 1.0, 2.0], "stress_GPa": [-6.9, -3.34, 0.0, 3.11, 6.0], "volume_change_per_unit_strain": 1.31, "lowest_form": {"mean_distance_from_Ag_to_its_4_nearest_O_Å": [2.18, 2.185, 2.19, 2.197, 2.204]}, "saddle": {"mean_distance_from_Ag_to_its_2_nearest_O_Å": [2.096, 2.098, 2.101, 2.105, 2.11]}, "barrier_eV": [0.174, 0.144, 0.115, 0.087, 0.059]}, "uniaxial_stress_along_[1 0 0]_unless_another_is_named": {"strain_%": [-1.0, 0.0, 1.0], "stress_GPa": [-1.27, 0.0, 1.29], "volume_change_per_unit_strain": 0.26, "lowest_form": {"mean_distance_from_Ag_to_its_4_nearest_O_Å": [2.189, 2.19, 2.192]}, "saddle": {"direction": ["[0 1 0]", null, "[1 0 0]"], "mean_distance_from_Ag_to_its_2_nearest_O_Å": [2.11, 2.101, 2.11]}, "barrier_eV": [0.113, 0.115, 0.101]}}, "run_times": ["r²SCAN relaxation and search for lower states of the perfect supercell, in the DFT code (120 atoms): 69 s on 8 vCPUs (AMD EPYC).", "r²SCAN relaxation and search for lower states, in the DFT code (121 atoms): 187 s on 8 vCPUs (Intel Xeon).", "r²SCAN relaxations and searches for lower states under strain of the perfect supercell, in the DFT code, 4 runs (120 atoms): 148 to 257 s each on 8 vCPUs (AMD EPYC, Intel Xeon).", "r²SCAN relaxations and searches for lower states under strain, in the DFT code (121 atoms): 1,278 s on 8 vCPUs (AMD EPYC 9755).", "r²SCAN saddle search and search for lower states, in the DFT code (121 atoms): 641 s on 8 vCPUs (AMD EPYC).", "r²SCAN saddle searches and searches for lower states under strain, in the DFT code (121 atoms): 1,368 s on 8 vCPUs (AMD EPYC 9755).", "HSE06 relaxation and search for lower states of the perfect supercell, in the DFT code (120 atoms): 27 s on one H200.", "HSE06 relaxation and search for lower states, in the DFT code (121 atoms): 26 s on one H100.", "HSE06 saddle search and search for lower states, in the DFT code (121 atoms): 26 s on one H100.", "PBEsol relaxation and search for lower states of the perfect supercell, in the DFT code (120 atoms): 44 s on 8 vCPUs (AMD EPYC).", "PBEsol relaxation and search for lower states, in the DFT code (121 atoms): 72 s on 8 vCPUs (AMD EPYC 9755).", "PBEsol saddle search and search for lower states, in the DFT code (121 atoms): 83 s on 8 vCPUs (AMD EPYC 9755)."]}